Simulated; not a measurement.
{"formula": "La8RhIr4", "space_group": "R-3m", "property": "relaxed structure and formation energy", "method": {"name": "r²SCAN", "program": "our DFT code", "known_error": "On alloys and other crystals with few anions or none in our tests, it missed measured formation enthalpies by 0.05 eV per atom and volumes by 1.5% on average. Its competing phases and elements may have used any of our builds. Put on one zero, their energies agreed within 0.13 meV per atom in nine of ten, but about one magnetic run in fifty ended in another state."}, "notes": ["A learned potential took the relaxation's first steps, and DFT finished it. No distortion of lower symmetry was looked for, except any that an order of spins or orbitals brings, so the crystal may be unstable against one.", "The values with spin–orbit coupling rest on a further run, with no atom moved and the spins started along c. All the others leave it out. In our tests on six compounds, our DFT code and VASP differed by 0.01 eV per atom on average in the coupling's effect on the formation energy.", "The hull is built from a list of measured and predicted phases of these elements, in the same method. Most of those were relaxed by a learned potential and then loosely by DFT, which in a few left the potential's cell as it was.", "In our tests the cohesive energies of 22 transition metals missed by 0.4 eV per atom on average, and a compound carries its elements' errors in proportion.", "The states at the Fermi level are averaged over about 0.1 eV.", "A label such as La1 counts that element's sites, in the structure's order.", "The formation energy is relative to double hcp La, fcc Rh and fcc Ir.", "Our list of phases has no other structure of this formula, so none was compared."], "caution": "Some of these results are doubtful; see the notes after them.", "values": {"formation_energy_eV_per_atom": -0.699, "energy_above_hull_meV_per_atom": 32, "cohesive_energy_eV_per_atom": 5.73, "band_gap_eV": 0.0, "states_at_fermi_level_per_eV_per_atom": 0.71, "unenhanced_sommerfeld_coefficient_mJ_per_K2_per_mol_of_atoms": 1.67, "density_g_per_cm3": 8.05, "volume_Å3_per_atom": 31.47, "magnetic_order": "ferromagnetic", "kind_of_order_is_decided_in_this_method": false, "net_moment_μB_per_formula_unit": 0.53, "formation_energy_with_spin_orbit_eV_per_atom": -0.667, "band_gap_with_spin_orbit_eV": 0.0, "states_at_fermi_level_with_spin_orbit_per_eV_per_atom": 0.73, "dimensions_of_bonding": 3, "is_polar": false, "nearest_neighbours_Å": {"La–Ir": 2.85, "La–Rh": 2.95}, "neighbours": {"La1": "3 Ir at 2.85 Å and 3 La at 3.86 Å", "La2": "3 Ir (2 at 2.87 and 1 at 2.94 Å), 1 Rh at 2.95 Å and 1 La at 3.86 Å", "Rh": "6 La at 2.95 Å [octahedron]", "Ir1": "6 La at 2.94 Å [octahedron, angles 85 to 95°]", "Ir2": "6 La (2 at 2.85 and 4 at 2.87 Å) [octahedron, angles 85 to 95°]"}, "lowest_mixture_of_other_formulas": [{"formula": "La5Ir3", "space_group": "P4/ncc", "share_of_atoms": 0.615, "formation_energy_eV_per_atom": -0.729, "structure_is_from": "the Materials Project"}, {"formula": "La2Ir", "space_group": "Pnma", "share_of_atoms": 0.231, "formation_energy_eV_per_atom": -0.685, "structure_is_from": "Alexandria"}, {"formula": "LaRh", "space_group": "P6_3/mmc", "share_of_atoms": 0.154, "formation_energy_eV_per_atom": -0.812, "structure_is_from": "Alexandria"}], "energy_above_that_mixture_meV_per_atom": 32}, "structure": {"cell": {"a": 8.453, "c": 19.836}, "sites": [["La", "6c", 0, 0, 0.2412], ["La", "18h", 0.1628, 0.8372, 0.088], ["Rh", "3a", 0, 0, 0], ["Ir", "3b", 0, 0, 0.5], ["Ir", "9d", 0.5, 0, 0.5]], "relaxed_in": "r²SCAN", "before_relaxation": {"source": "a calculated one from the Alexandria database", "space_group": "R-3m", "cell": {"a": 8.475, "c": 19.929}, "sites": [["La", "6c", 0, 0, 0.2411], ["La", "18h", 0.1629, 0.8371, 0.088], ["Rh", "3a", 0, 0, 0], ["Ir", "3b", 0, 0, 0.5], ["Ir", "9d", 0.5, 0, 0.5]]}}, "notes_on_the_results": {"notes": ["The relaxed crystal is itself among the listed phases, one from Alexandria.", "The magnetic order is undecided, since no order with opposed spins was tried. DFT often gives a metal weak moments that the real one lacks, so this one's may not be real."]}, "run_times": {"relaxation_and_ground_state": ["The learned potential PET-MAD, first guess at the structure, which DFT may not use (13 atoms): 9 s on 4 vCPUs (Intel Xeon).", "Our DFT code, r²SCAN single point, 5 runs (13 atoms): from 16 s (108 k-points, light settings) to 72 s (3×3×3 k-mesh, spin-polarised) on 4 vCPUs (AMD EPYC), summing to 3.3 min.", "Our DFT code, r²SCAN single point (13 atoms, 6×6×6 k-mesh, spin-polarised): 48 s on 16 vCPUs (AMD EPYC).", "Our DFT code, r²SCAN relaxation (13 atoms, 98 k-points, spin-polarised, 5 steps): 24 s on 16 vCPUs (AMD EPYC).", "Our DFT code, r²SCAN single point with band energies (13 atoms, 6×6×6 k-mesh, bands at 65 k-points, spin-polarised): 57 s on 16 vCPUs (AMD EPYC).", "Our DFT code, r²SCAN single point with density of states (13 atoms, 4×4×4 k-mesh, 8×8×8 k-mesh for the density of states, spin-polarised): 42 s on 16 vCPUs (AMD EPYC).", "Our DFT code, r²SCAN+SOC single point with density of states (13 atoms, 4×4×4 k-mesh, 8×8×8 k-mesh for the density of states): 2.6 min on 16 vCPUs (AMD EPYC).", "Together these used 1.7 vCPU-hours."]}}